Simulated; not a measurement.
{"formula": "Sr3O2F", "space_group": "Cmcm", "property": "relaxed structure and formation energy", "method": {"name": "r²SCAN", "program": "dft", "known_error": "On oxides and halides in our tests, it missed measured formation enthalpies by 0.07 eV per atom and volumes by 1% on average. Its competing phases and elements may have used any of our builds. Put on one zero, their energies agreed within 0.13 meV per atom in nine of ten, but about one magnetic run in fifty ended in another state."}, "notes": ["A learned potential took the relaxation's first steps, and DFT finished it. No distortion of lower symmetry was looked for, except any that an order of spins or orbitals brings, so the crystal may be unstable against one.", "The hull is built from a list of measured and predicted phases of these elements, in the same method. Most of those were relaxed by a learned potential and then loosely by DFT, which in a few left the potential's cell as it was.", "The states at the Fermi level are averaged over about 0.1 eV.", "A label such as Sr1 counts that element's sites, in the structure's order.", "The formation energy is relative to fcc Sr (ferromagnetic in r²SCAN, unlike the real metal; the moments lower that metal by about 8 meV per Sr atom), O₂ molecules and F₂ molecules.", "Our list of phases has no other structure of this formula, so none was compared."], "caution": "Some of these results are doubtful; see the notes after them.", "values": {"formation_energy_eV_per_atom": -2.944, "energy_above_hull_meV_per_atom": 100, "cohesive_energy_eV_per_atom": 4.93, "band_gap_eV": 0.0, "states_at_fermi_level_per_eV_per_atom": 0.13, "unenhanced_sommerfeld_coefficient_mJ_per_K2_per_mol_of_atoms": 0.31, "density_g_per_cm3": 3.8, "volume_Å3_per_atom": 22.83, "magnetic_order": "none", "dimensions_of_bonding": 3, "is_polar": false, "nearest_neighbours_Å": {"Sr–O": 2.45, "Sr–F": 2.56}, "neighbours": {"Sr1": "2 O at 2.45 Å and 3 F (2 at 2.66 and 1 at 2.67 Å)", "Sr2": "4 O (1 at 2.45, 1 at 2.46 and 2 at 2.53 Å) and 1 F at 2.56 Å", "O": "5 Sr (2 at 2.45, 1 at 2.46 and 2 at 2.53 Å)", "F": "5 Sr (2 at 2.56, 2 at 2.66 and 1 at 2.67 Å)"}, "shortest_distances_of_other_pairs_Å": {"Sr–Sr": 3.44}, "lowest_mixture_of_other_formulas": [{"formula": "SrO", "space_group": "Fm-3m", "share_of_atoms": 0.667, "formation_energy_eV_per_atom": -2.976, "structure_is_from": "the Materials Project"}, {"formula": "SrF2", "space_group": "Fm-3m", "share_of_atoms": 0.25, "formation_energy_eV_per_atom": -4.24, "structure_is_from": "the Materials Project"}, {"formula": "Sr", "share_of_atoms": 0.083}], "energy_above_that_mixture_meV_per_atom": 100}, "structure": {"cell": {"a": 13.812, "b": 7.846, "c": 5.056}, "sites": [["Sr", "4c", 0, 0.223, 0.25], ["Sr", "8g", 0.1843, 0.8428, 0.25], ["O", "8g", 0.1731, 0.1546, 0.25], ["F", "4c", 0, 0.8822, 0.25]], "relaxed_in": "r²SCAN", "before_relaxation": {"source": "a calculated one from the Alexandria database", "space_group": "Cmcm", "cell": {"a": 13.954, "b": 7.831, "c": 5.112}, "sites": [["Sr", "4c", 0, 0.2296, 0.25], ["Sr", "8g", 0.1836, 0.8419, 0.25], ["O", "8g", 0.1726, 0.1569, 0.25], ["F", "4c", 0, 0.8754, 0.25]]}}, "notes_on_the_results": {"notes": ["Through its 2 O and 3 F, Sr1 shares edges with 8 Sr, and corners with 4 Sr (Sr–O/F–Sr 130 to 144°). Through its 4 O and 1 F, Sr2 shares edges with 7 Sr, and corners with 6 Sr (Sr–O/F–Sr 123 to 173°).", "No moments survive from a start with parallel spins.", "It has no gap, as the valence and conduction bands overlap, by at least 0.49 eV.", "Its bands, in r²SCAN, touch or overlap only slightly, and that functional can close a real gap."]}, "run_times": {"relaxation_and_ground_state": ["The learned potential PET-MAD, first guess at the structure, which DFT may not use (12 atoms): 18 s on 4 vCPUs (AMD EPYC).", "r²SCAN single point, 3 runs (12 atoms): from 14 s (72 k-points, light settings) to 17 s (45 k-points, spin-polarised) on 4 vCPUs (Intel Xeon), summing to 46 s.", "r²SCAN single point (12 atoms, 320 k-points): 7 s on 16 vCPUs (Intel Xeon).", "r²SCAN relaxation, 2 runs (12 atoms): 7 s (72 k-points, 6 steps) and 9 s (144 k-points, 3 steps) on 16 vCPUs (Intel Xeon).", "r²SCAN single point with band energies, 2 runs (12 atoms, 150 k-points): 19 s (bands at 166 k-points) and 19 s (bands at 479 k-points) on 16 vCPUs (Intel Xeon).", "r²SCAN single point with band energies (12 atoms, 150 k-points, bands at 15 k-points): 15 s on 4 vCPUs (Intel Xeon).", "Together these used 22 vCPU-minutes."]}}